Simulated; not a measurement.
{"formula": "Ca2NiPd4Ge3", "space_group": "P-4m2", "property": "relaxed structure and formation energy", "method": {"name": "r²SCAN", "program": "dft", "known_error": "On magnetic metals in our tests, it missed measured formation enthalpies by 0.08 eV per atom and volumes by 2% on average. Its competing phases and elements may have used any of our builds. Put on one zero, their energies agreed within 0.13 meV per atom in nine of ten, but about one magnetic run in fifty ended in another state."}, "notes": ["A learned potential took the relaxation's first steps, and DFT finished it. No distortion of lower symmetry was looked for, except any that an order of spins or orbitals brings, so the crystal may be unstable against one.", "The hull is built from a list of measured and predicted phases of these elements, in the same method. Most of those were relaxed by a learned potential and then loosely by DFT, which in a few left the potential's cell as it was.", "In our tests the cohesive energies of 22 transition metals missed by 0.4 eV per atom on average, and a compound carries its elements' errors in proportion.", "The states at the Fermi level are averaged over about 0.1 eV.", "A label such as Pd1 counts that element's sites, in the structure's order.", "Our list of phases has no other structure of this formula, so none was compared."], "caution": "Some of these results are doubtful; see the notes after them.", "values": {"formation_energy_eV_per_atom": -0.607, "energy_above_hull_meV_per_atom": 98, "cohesive_energy_eV_per_atom": 4.29, "band_gap_eV": 0.0, "states_at_fermi_level_per_eV_per_atom": 0.62, "unenhanced_sommerfeld_coefficient_mJ_per_K2_per_mol_of_atoms": 1.47, "density_g_per_cm3": 7.19, "volume_Å3_per_atom": 18.06, "magnetic_order": "antiferromagnetic", "kind_of_order_is_decided_in_this_method": false, "net_moment_μB_per_formula_unit": 0.0, "dimensions_of_bonding": 3, "is_polar": false, "nearest_neighbours_Å": {"Pd–Ge": 2.43, "Ni–Pd": 2.51, "Ca–Pd": 3.13}, "neighbours": {"Ca": "8 Pd (4 at 3.13 and 4 at 3.43 Å), 6 Ge (4 at 3.21 and 2 at 3.28 Å) and 2 Ni at 3.28 Å", "Ni": "4 Pd at 2.51 Å, 4 Ge at 2.92 Å and 4 Ca at 3.28 Å [distorted cuboctahedron]", "Pd1 and Pd2": "4 Ge at 2.51 Å, 4 Pd at 2.92 Å and 4 Ca at 3.43 Å", "Pd3": "3 Ge (1 at 2.43 and 2 at 2.51 Å), 2 Ni at 2.51 Å and 4 Ca at 3.13 Å", "Ge1": "4 Pd at 2.51 Å, 4 Ni at 2.92 Å and 4 Ca at 3.28 Å [distorted cuboctahedron]", "Ge2": "5 Pd (1 at 2.43 and 4 at 2.51 Å) and 4 Ca at 3.21 Å"}, "lowest_mixture_of_other_formulas": [{"formula": "CaPd2Ge", "space_group": "Pnma", "share_of_atoms": 0.463, "formation_energy_eV_per_atom": -0.793, "structure_is_from": "Alexandria"}, {"formula": "Ca5Pd6Ge6", "space_group": "Im-3m", "share_of_atoms": 0.268, "formation_energy_eV_per_atom": -0.825, "structure_is_from": "the Materials Project"}, {"formula": "NiPdGe", "space_group": "P4/nmm", "share_of_atoms": 0.221, "formation_energy_eV_per_atom": -0.437, "structure_is_from": "the Materials Project"}, {"formula": "CaNi5Ge3", "space_group": "Cmcm", "share_of_atoms": 0.047, "formation_energy_eV_per_atom": -0.425, "structure_is_from": "Alexandria"}], "energy_above_that_mixture_meV_per_atom": 98}, "structure": {"cell": {"a": 4.135, "c": 10.562}, "sites": [["Ca", "2g", 0, 0.5, 0.241], ["Ni", "1a", 0, 0, 0], ["Pd", "1c", 0.5, 0.5, 0.5], ["Pd", "1d", 0, 0, 0.5], ["Pd", "2g", 0, 0.5, 0.8649], ["Ge", "1b", 0.5, 0.5, 0], ["Ge", "2g", 0, 0.5, 0.6345]], "relaxed_in": "r²SCAN", "before_relaxation": {"source": "a calculated one from the Alexandria database", "space_group": "P-4m2", "cell": {"a": 4.186, "c": 10.639}, "sites": [["Ca", "2g", 0, 0.5, 0.2403], ["Ni", "1a", 0, 0, 0], ["Pd", "1c", 0.5, 0.5, 0.5], ["Pd", "1d", 0, 0, 0.5], ["Pd", "2g", 0, 0.5, 0.8644], ["Ge", "1b", 0.5, 0.5, 0], ["Ge", "2g", 0, 0.5, 0.6339]]}}, "notes_on_the_results": {"notes": ["The formation energy is relative to fcc Ca, ferromagnetic fcc Ni, fcc Pd (ferromagnetic in r²SCAN, unlike the real metal; the moments lower that metal by about 10 meV per Pd atom) and diamond Ge.", "The magnetic order is undecided, since the lowest states are too close to rank with confidence. Only some starts reach its moments, and DFT often gives such a metal moments that the real one lacks, so this one's may not be real."]}, "run_times": {"relaxation_and_ground_state": ["The learned potential PET-OMat, first guess at the structure, which DFT may not use (10 atoms): 9 s on 4 vCPUs (AMD EPYC).", "r²SCAN single point, 10 runs (10 atoms): from 14 s (256 k-points, light settings) to 54 s (486 k-points) on 4 vCPUs (Intel Xeon), summing to 5.6 min.", "r²SCAN single point, 11 runs (spin-polarised): from 30 s (10 atoms, 486 k-points) to 87 s (20 atoms, 288 k-points) on 16 vCPUs (Intel Xeon), summing to 9.9 min.", "r²SCAN relaxation (10 atoms, 200 k-points, 5 steps): 48 s on 4 vCPUs (Intel Xeon).", "r²SCAN relaxation (10 atoms, 486 k-points, 5 steps): 26 s on 16 vCPUs (Intel Xeon).", "r²SCAN single point with band energies (20 atoms, 288 k-points, bands at 77 k-points, spin-polarised): 66 s on 16 vCPUs (AMD EPYC).", "Together these used 3.5 vCPU-hours."]}}